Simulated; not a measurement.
{"formula": "LaAuGa3", "space_group": "Cmcm", "property": "optical response and colour of a metal", "method": {"name": "r²SCAN", "program": "dft", "known_error": "In our tests on 21 metals, its reflectance near 633 nm missed the measured one by 4 percentage points in the median, but by 19 to 28 in copper, TiN and AuAl₂, and in an earlier test by 38 in VN."}, "notes": ["The spectrum is that of independent particles, without local fields or spin–orbit coupling. The free electrons' damping isn't calculated, but taken as 0.1 eV. The transitions between bands are smeared by 0.1 eV, and their lifetimes, which would smooth peaks and dips, are left out.", "A reflectance is a flat surface's at normal incidence, and the colour is that of its mirror reflection in daylight. They and ε are means over polarisations. The film is free-standing and has that mean ε, and the sunlight is AM1.5G. The sphere is far smaller than the wavelength, and a value for a range is a mean over photon energy. The dip is the lowest clear local minimum from 390 to 750 nm, and its place is only rough.", "r²SCAN puts the filled d bands of Au too high, so any transitions from them begin too low, in a true metal by some tenths of an eV. r²SCAN misplaces the f levels of La, so the transitions from or to them are unreliable.", "The lowest plasmon is taken as the first energy at which ε₁ rises through zero with an ε₂ under 2, or under 5 if that zero is sharp. The strongest peak of energy loss can lie far higher. Over 8 eV ε₁ often grazes zero, so the plasmon can be many eV wide, and another zero could have counted. Its energy hasn't been tested against measurement."], "structure": {"cell": {"a": 6.218, "b": 10.628, "c": 6.204}, "sites": [["La", "4c", 0, 0.2437, 0.25], ["Au", "4c", 0, 0.8774, 0.25], ["Ga", "4c", 0, 0.6401, 0.25], ["Ga", "8e", 0.2623, 0, 0]], "relaxed_in": "r²SCAN", "starting_structure": "a calculated one from the Alexandria database"}, "values": {"unscreened_plasma_energy_of_free_electrons_eV": 5.23, "least_unscreened_plasma_energy_over_polarisations_eV": 4.64, "polarisation_of_plasmon_and_onset": "along c", "lowest_plasmon_eV": 13.03, "interband_onset_eV": null, "reflectance_percent": {"450 nm": 54, "550 nm": 57, "633 nm": 58, "650 nm": 58}, "permittivity_at_633_nm": {"ε1": -2.3, "ε2": 24}, "dip_in_reflectance": {"wavelength_nm": 460, "reflectance_percent": 53}, "interband_ε2": {"0.5 eV": 46, "0.75 eV": 29, "1 eV": 25, "1.25 eV": 24, "1.5 eV": 24, "2 eV": 23, "3 eV": 18, "5 eV": 6.7}, "plasmonic_quality_−ε1/ε2_at_633_nm": 0.1, "colour_CIELAB": {"L*": 80, "a*": 1, "b*": 2, "C*": 3}, "sunlight_absorbed_by_an_opaque_piece_percent": 39, "daylight_through_a_10_nm_film_percent": 21, "width_of_hyperbolic_range_eV": 0.0, "absorption_of_a_small_sphere_in_water_um2_per_um3": {"400 to 700 nm": 13, "700 to 1350 nm": 5.5}, "mean_interband_ε2_from_800_to_2500_nm": 28}, "ground_state": {"method": "r²SCAN", "program": "dft", "energy_above_hull_meV_per_atom": 0, "magnetic_order": "none"}, "notes_on_the_results": {"notes": ["The free electrons' plasma energy is 5.23 eV (5.4 along a, 4.6 along b and 5.6 along c). The plasmon is given for light polarised along c, where the crystal conducts best. That polarisation's ε₁ first rises through zero at 1.51 eV, but with an ε₂ of 24 that is too damped to count as a plasmon. The lowest zero that is sharp, or has little loss, is the plasmon at 13.03 eV.", "For light polarised along c, the ε₂ of the transitions between bands is already over 1 at 0.3 eV, the lowest energy that is looked at, so no onset is given. A clear window, in which it stays under 1 just above the plasmon, is looked for only where the plasmon lies under 5 eV.", "At 633 nm, by axis, ε is −3.4 + 25i along a, 0.84 + 21i along b and −4.4 + 27i along c. Depending on the polarisation, it reflects 60% along a, 54% along b and 61% along c, a contrast of 8 points by the unrounded values.", "The absorption of a small sphere of it in water has no strong, clear peak between 0.5 and 5 eV, but rises to 82 μm² per μm³ by 5 eV. The sphere's plasmon needs ε₁ near −3.5 and a small ε₂.", "From 1.52 eV to 2.90 eV, ε₁ is negative for one polarisation and positive for another, and that is the widest of several such stretches. But to count as hyperbolic it has to be larger in size than ε₂ in both, and no such range is 0.05 eV wide. Within that stretch it comes nearest at 2.56 eV, where ε is −2.4 + 18i along a, 1.7 + 18i along b and −2.9 + 17i along c."]}, "run_times": {"this_property": ["r²SCAN single point with independent-particle optics (10 atoms, 288 k-points, 153 bands, k·p interpolation between the k-points): 2.3 min on 4 vCPUs (AMD EPYC)."]}}